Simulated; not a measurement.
{"material": "amorphous As₄₅S₅₅", "nominal_atomic_percent": {"As": 45.0, "S": 55.0}, "how_its_cells_were_made": "A learned potential (a NEP) cooled 6 melts of about 100 atoms (starting temperature 1200 K) at 0.7 K/ps, under 0.3 GPa, and another, PET-MAD, annealed them. VASP, in r²SCAN+rVV10 without spin, then relaxed each glass's atoms and volume at 0 K. The melts were cooled under a load, which was chosen to bring six trial glasses near their measured densities. So fast a quench leaves more disorder than a real glass has, and the composition may really crystallise or unmix.", "cells": 6, "density": {"method": "The volume that VASP's r²SCAN+rVV10 gave after the learned potential's quench.", "known_error": "It was about 4% under the measured density in 32 chalcogenide glasses and films.", "g_per_cm3": 3.22}, "thermal_conductivity": {"method": "Calculated by the harmonic theory of Allen and Feldman, in r²SCAN+rVV10 without spin, by our plane-wave PAW DFT code. That relaxed each cell's atoms again at its volume, to 0.003 eV/Å, and found its force constants by perturbation theory, at 300 eV and Γ. They were interpolated to 4×4×4 wavevectors, with the long-ranged forces of the Born charges. A mode's diffusivity sums its couplings to the others by the heat flux, and we gave that sum's delta function a Gaussian's standard deviation of 0.55 to 0.57 meV, which is four spacings of the lower half of the modes. The modes have Bose–Einstein statistics, and the structure is frozen at every temperature. Anharmonicity, the long free paths of sound waves, any electrons' heat and a film's interfaces are left out.", "known_error": "It usually reads low, and it failed its check on changes. For about 35 chalcogenide glasses and films at room temperature, it gave a median of about 0.75 of the measured value, and 0.6 to 1.15 for eight in ten. Most bulk selenides read about 0.7, as did Ge₂Sb₂Te₅, the best-measured film, while one laboratory's films and two Te-rich glasses mostly read high. It followed the changes among bulk Ge–Ga–Se glasses, but among like tellurides it did worse than assuming none. Other temperatures are unchecked, and many such glasses soften or crystallise below 600 K.", "numerical_tests": "In tests on about ten chalcogenide cells, another k-point moved the value at 300 K by up to 4%, and the recommended 500 eV by about 1% at most. Leaving out the Born charges' forces lowered it by 2 to 6%. VASP's force constants, with our own sum, gave 7% more in one cell. Twice the atoms moved GeSe₂'s by −1 ± 3%.", "cautions": ["Some of these results are doubtful; see the notes after them."], "at_300_k_w_per_m_k": 0.182, "its_standard_error_over_the_cells": 0.002, "by_cell_at_300_k_w_per_m_k": {"1": 0.183, "2": 0.187, "3": 0.188, "4": 0.172, "5": 0.181, "6": 0.182}, "thermal_diffusivity_at_300_k_mm2_per_s": 0.128, "by_temperature_w_per_m_k": {"100 K": 0.148, "150 K": 0.165, "200 K": 0.174, "250 K": 0.179, "300 K": 0.182, "400 K": 0.185, "500 K": 0.187, "600 K": 0.188}, "notes_on_the_results": {"cautions": ["In cell 3, some interpolated modes away from Γ are imaginary, and are left out."]}}, "minimum_thermal_conductivity": {"method": "Cahill and Pohl's formula, for comparison, with the speeds of sound from Voigt's averages of VASP's r²SCAN+rVV10 elastic constants. For those a learned potential proposed how the ions follow a strain.", "known_error": "It reads high. For about 35 chalcogenides, the value at 300 K was a median 1.3 times the measured one, and 1.1 to 2.1 for eight in ten. Such cells' Young's moduli average about 14% under the measured ones, so the speeds are probably a little low.", "longitudinal_and_transverse_speeds_km_per_s": [2.54, 1.37], "at_300_k_w_per_m_k": 0.32, "at_high_temperature_w_per_m_k": 0.33}, "thermodynamics": {"method": "Our harmonic sums over the same r²SCAN+rVV10 modes of our DFT code, at constant volume.", "known_error": "They weren't checked against measurements. They leave out anharmonicity, expansion, the glass transition and the configurational entropy.", "heat_capacity_j_per_g_k": {"100 K": 0.275, "150 K": 0.352, "200 K": 0.398, "250 K": 0.425, "300 K": 0.441, "400 K": 0.459, "500 K": 0.468, "600 K": 0.474}, "vibrational_entropy_at_300_k_j_per_k_and_mole_of_atoms": 34.3, "zero_point_energy_mev_per_atom": 36.6}, "vibrations": {"method": "Our sums over the same harmonic r²SCAN+rVV10 modes and Allen–Feldman diffusivities of our DFT code, with the cells pooled. A participation ratio is 1 where all atoms share a mode's energy equally.", "known_error": "They weren't checked against measurements. In four cells of various glasses, VASP's wavenumbers agreed within about 5 cm⁻¹ (root mean square). So small a cell describes the lowest band poorly, and overstates a localised mode's participation ratio.", "columns": ["per cent of the modes", "their mean diffusivity in mm²/s", "per cent of the conductivity at 300 K", "their mean participation ratio at Γ", "per cent of the infrared intensity at Γ, by the Born charges of every cell"], "by_wavenumber_per_cm": {"0 to 50": [11.4, 0.364, 35.6, 0.46, 0.8], "50 to 100": [18.0, 0.196, 29.9, 0.45, 2.6], "100 to 150": [15.2, 0.114, 14.5, 0.36, 4.1], "150 to 200": [12.7, 0.053, 5.4, 0.23, 5.5], "200 to 250": [6.1, 0.01, 0.5, 0.07, 3.1], "250 to 300": [5.4, 0.052, 2.1, 0.1, 32.7], "300 to 350": [14.9, 0.07, 7.3, 0.21, 35.8], "350 to 400": [15.8, 0.044, 4.7, 0.18, 14.6], "400 to 450": [0.5, 0.007, 0.0, 0.04, 0.8], "450 to 500": [0.1, 0.0, 0.0, 0.02, 0.1]}}, "dielectric_response": {"method": "Perturbation theory in r²SCAN+rVV10 by our DFT code, on one shifted k-point, with the ions' part from the harmonic modes at Γ. One soft mode can dominate that part in a cell, so these are medians over every cell.", "known_error": "These weren't checked against measurements, and defect levels in a quenched cell's gap can inflate them. In 99 chalcogenide cells the electronic constant was a median 6% above that of a method in VASP, and the static one 9%.", "electronic_dielectric_constant": 6.45, "static_dielectric_constant": 10.1, "mean_born_charges_e": {"As": 1.62, "S": -1.32}}, "run_times": ["r²SCAN+rVV10 relaxation, perturbation theory with a field and Allen–Feldman sums in our DFT code, 6 runs (98 to 102 atoms): 547 to 767 s each on 16 vCPUs (AMD EPYC, Intel Xeon)."]}